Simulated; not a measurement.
{"formula": "Na2CdUSe4", "space_group": "P2/m", "property": "magnetic ground state among collinear orders", "method": {"name": "r²SCAN+rVV10", "program": "dft", "known_error": "On compounds of Ce, Yb and the actinides in our tests, it told rightly whether a magnet has a net moment or is an antiferromagnet in 29 of 41, and gave moments to 30 of 43 that have no magnetic order. Its competing phases and elements may have used any of our builds. Put on one zero, their energies agreed within 0.13 meV per atom in nine of ten, but about one magnetic run in fifty ended in another state."}, "notes": ["The moments are spins alone, and a site's is that within a sphere whose radius is about 0.4 of its atom's shortest bond.", "A label such as Se1 counts that element's sites, in the structure's order.", "A partly filled 5f shell has several states in r²SCAN, and a calculation can end in one that is up to 0.1 eV per atom above the lowest, with another gap and another ranking of the magnetic orders.", "The moments on uranium are the spins alone, without the orbital moment, which opposes the spin and is usually as large or larger. The real moments on uranium, and their order, may be quite different, or they may vanish.", "r²SCAN puts the filled 5f levels of uranium too high and the empty ones too low, so the real gap may be much wider than r²SCAN's."], "caution": "Some of these results are doubtful; see the notes after them.", "structure": {"cell": {"a": 6.972, "b": 4.145, "c": 7.307, "beta": 109.44}, "sites": [["Na", "1a", 0, 0, 0], ["Na", "1e", 0.5, 0.5, 0], ["Cd", "1f", 0, 0.5, 0.5], ["U", "1g", 0.5, 0, 0.5], ["Se", "2m", 0.2437, 0, 0.7266], ["Se", "2n", 0.2593, 0.5, 0.2611]], "relaxed_in": "r²SCAN+rVV10", "starting_structure": "a calculated one from the Alexandria database"}, "values": {"magnetic_order": "ferromagnetic", "kind_of_order_is_decided_in_this_method": false, "net_moment_μB_per_formula_unit": 2.0, "magnetisation_T": 0.12, "site_moments_μB": {"U": 2.0, "Se1": -0.05, "Se2": -0.04}, "list_of_orders": [{"order": "spins opposed in all of the U–U pairs at 4.14 Å, half at 6.97 Å and none at 7.31 Å", "energy_meV_per_magnetic_atom": -7.8}, {"order": "spins opposed in all of the U–U pairs at 4.14 Å, all at 6.97 Å and none at 7.31 Å", "energy_meV_per_magnetic_atom": -7.8}, {"order": "spins opposed in all of the U–U pairs at 4.14 Å, none at 6.97 Å and half at 7.31 Å", "energy_meV_per_magnetic_atom": -7.5}, {"order": "spins opposed in all of the U–U pairs at 4.14 Å, half at 6.97 Å and half at 7.31 Å", "energy_meV_per_magnetic_atom": -7.4}, {"order": "parallel spins", "energy_meV_per_magnetic_atom": 0}]}, "ground_state": {"method": "r²SCAN+rVV10", "program": "dft", "energy_above_hull_meV_per_atom": 20}, "notes_on_the_results": {"notes": ["By their coarse meshes of k-points, the list's energies can be several meV off.", "The magnetic order is undecided, since the runs disagree on how the lowest states rank. The values are for one of them.", "This is the lowest state found from 12 collinear starts. The list's distances and energies, per U, are from rougher runs with fewer k-points, on the structure relaxed from parallel spins. The differences below zero are too small for those runs to tell, and the lowest had no final run. The list leaves out further states, from −7.4 up.", "Its bands and formation energy have no values with spin–orbit coupling, since the further runs for that didn't find the crystal's gap again, even without the coupling.", "The sizes of their spin moments in μB with the coupling, and in brackets without it, are: U 1.89 (2.02), net 1.91 (2.00) per formula unit."]}}